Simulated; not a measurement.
{"formula": "LiCoP2O7", "space_group": "P2_1", "property": "magnetic ground state among collinear orders", "method": {"name": "r²SCAN+U (U = 2.3 eV on Co)", "program": "dft", "known_error": "On oxides and halides with a U in our tests, it told rightly whether a magnet has a net moment or is an antiferromagnet in 158 of 184, missed measured ordered moments by 0.3 μB on average, and gave an order to 10 of 11 that really have none. Its competing phases and elements may have used any of our builds. Put on one zero, their energies agreed within 0.13 meV per atom in nine of ten, but about one magnetic run in fifty ended in another state."}, "notes": ["The moments are spins alone, and a site's is that within a sphere whose radius is about 0.4 of its atom's shortest bond.", "A label such as O1 counts that element's sites, in the structure's order.", "In our tests on oxides, the gap in r²SCAN with a U missed measured ones by 0.5 eV on average, and was about as often too wide as too narrow."], "caution": "Some of these results are doubtful; see the notes after them.", "values": {"magnetic_order": "antiferromagnetic", "kind_of_order_is_decided_in_this_method": false, "net_moment_μB_per_formula_unit": 0.0, "site_moments_μB": {"Co": [3.06, -3.06], "O1": [0.13, -0.13], "O2": [0.04, -0.04], "O3": [0.05, -0.05], "O4": [0.06, -0.06], "O5": [0.08, -0.08], "O7": [0.08, -0.08]}, "list_of_orders": [{"order": "the ground state's order (spins opposed in none of the Co–Co pairs at 4.81 Å, all at 5.13 Å, all at 5.58 Å and none at 6.94 Å)", "energy_meV_per_magnetic_atom": -16.0}, {"order": "spins opposed in all of the Co–Co pairs at 4.81 Å, none at 5.13 Å, none at 5.58 Å and all at 6.94 Å", "energy_meV_per_magnetic_atom": -15.9}, {"order": "spins opposed in all of the Co–Co pairs at 4.81 Å, none at 5.13 Å, all at 5.58 Å and none at 6.94 Å", "energy_meV_per_magnetic_atom": -13.1}, {"order": "spins opposed in all of the Co–Co pairs at 4.81 Å, half at 5.13 Å, half at 5.58 Å and all at 6.94 Å", "energy_meV_per_magnetic_atom": -11.9}, {"order": "parallel spins", "energy_meV_per_magnetic_atom": 0}]}, "structure": {"cell": {"a": 4.814, "b": 8.01, "c": 6.943, "beta": 108.35}, "sites": [["Li", "2a", 0.1655, 0, 0.1695], ["Co", "2a", 0.2145, 0.6367, 0.23], ["P", "2a", 0.212, 0.9254, 0.585], ["P", "2a", 0.4053, 0.3175, 0.0221], ["O", "2a", 0.0569, 0.4663, 0.3528], ["O", "2a", 0.1266, 0.8359, 0.3826], ["O", "2a", 0.1922, 0.1728, 0.9812], ["O", "2a", 0.2523, 0.4855, 0.0068], ["O", "2a", 0.3873, 0.8163, 0.1045], ["O", "2a", 0.3997, 0.7912, 0.7456], ["O", "2a", 0.3941, 0.0795, 0.5838]], "relaxed_in": "r²SCAN+U (U = 2.3 eV on Co)", "starting_structure": "a calculated one from the Alexandria database"}, "ground_state": {"method": "r²SCAN+U", "program": "dft", "energy_above_hull_meV_per_atom": 6}, "notes_on_the_results": {"notes": ["By their coarse meshes of k-points, the list's energies can be several meV off.", "Spins are parallel out to 4.81 Å, and opposed in all of the Co–Co pairs at 5.13 Å and in all at 5.58 Å. The spins form alternating (010) layers, 4.0 Å apart.", "This is the lowest state found from 13 collinear starts. The list's distances and energies, per Co, are from rougher runs with fewer k-points, on the structure relaxed from parallel spins. With the full k-points, and relaxed only where that promised a gain, this state lies 15.9 meV per Co below parallel spins. Relaxing this order promised next to no gain, so its structure is the one to which the parallel start relaxed. The list leaves out further states, from −11.9 up.", "The electrons with a U may settle in several states, and this is the lowest that a search found in this cell."]}}